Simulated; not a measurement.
{"step": "CH3CH2CH* → CH3CH2C* + H*", "face": "η₂-CuAl(001)", "about": "Part of a network of reactions for the thermal atomic layer deposition of CuAl on itself. The slab was cut from the crystal at rev-vdW-DF2's lattice (a = 12.064, b = 4.085, c = 6.914 Å), and is 11.3 Å thick, with its lowest 70% of atoms held and Al and Cu outermost. That cell is monoclinic, with β = 124.9°. In rev-vdW-DF2 it had the lowest surface energy of 43 endings of 6 low-index faces that aren't polar, each in its smallest cell, at chemical potentials midway between those of the film's equilibria with its two neighbouring solids. In rev-vdW-DF2's tests of this slab with Cl, CO and an adatom, a finer k-mesh than the energies' moved an energy of adsorption by up to 0.02 eV (1.6%), a wider cell (where the site was the same) by 0.01 eV (1.1%), and more held layers by 0.05 eV (3.6%), where the percentages are of those energies' mean size. The film is taken to be this form of the crystal, though it may grow in another, or be amorphous.", "method": "Plane-wave PAW DFT in our DFT code. rev-vdW-DF2 made the structures and vibrations, from starts that learned potentials proposed, and r²SCAN+rVV10, optB88-vdW and RPBE are single points on those structures. optB88-vdW is close kin to rev-vdW-DF2, so their agreement shows little, and RPBE has no dispersion, so it binds large fragments too weakly. A star marks what is adsorbed. Each fragment is alone in its cell on a clean face, where a film that grows is crowded and rough. Energies are electronic, with no zero-point energy unless they say so. The slab is Al60Cu55, with its lowest 80 atoms held, in a cell of 1.23 nm² by 30 Å, with a dipole correction. Its k-mesh is 2×2 shifted for structures and 3×3 shifted for energies, which are extrapolated from a Gaussian smearing of 0.2 eV. Each energy had a search for lower electronic states. rev-vdW-DF2's also tested for a magnet, and the other methods have spin only where it found one. Wavenumbers are with the slab held still, so by the reduced mass the stretch of a bond to one of its atoms is too low, by up to about half where that atom is much the lighter. Reactants and products are each at their lowest found, and apart, from runs that aren't among those timed here. Atoms count as bonded within 1.22 times the sum of their covalent radii plus 0.1 Å, and hollows of different stacking aren't told apart.", "search": "The learned potential PET-MAD began 18 scans and 40 guesses with the bonds half made, and refined the lowest, which it also tried at 24 other places. Another learned potential climbed from 32 copies of the lowest tops. DFT tried 3 of the lowest paths, and a lower one may exist. Moves between sites and conformers are taken to be faster than the step. One calculator jumped between all these structures, which is the likely cause of any warning on its trajectory's energy.", "known_errors": ["Against 15 barriers of small molecules on Ru, Rh, Ir and NiAl, derived from measurements (three are those of functionals that match molecular beams, one of them RPBE), the mean absolute error was 0.41 eV (46% of the mean size) in rev-vdW-DF2, 0.50 (55%) in r²SCAN+rVV10, 0.35 (39%) in optB88-vdW and 0.16 (18%) in RPBE. On average rev-vdW-DF2 put the 7 from the gas 0.56 eV (77%) too low, the 5 splittings on the surface 0.29 eV (31%) too low and the 3 recombinations 0.28 eV (22%) too high. In rev-vdW-DF2, 29 differences between them of over 0.2 eV (0.87 on average) were 58% off, and 86% had the right sign. So rev-vdW-DF2 missed our pass mark (0.2 eV and 25%, with differences under 50% off and 85% right in sign). RPBE met it. Trends between faces are barely tested. No measured case had a halogen, a precursor or a large ligand, or was on Mo or a silicide.", "A random 162 steps were searched again on PET-MAD alone, about three times as hard and from another seed. In rev-vdW-DF2 its top was over 0.1 eV lower (about 14% of a typical barrier) in 24, and that much higher in 11. Only 10 of the lower ones were converged saddles that lead to the products, and those were at most 0.5 eV lower.", "As a test of the program alone, VASP made r²SCAN+rVV10 single points on the same structures for 1099 steps of smaller fragments without spin. Its barriers differed from our DFT code's by a mean 0.004 eV (0.6% of their mean size), and by at most 0.03."], "outcome": "The top is a saddle that was converged on DFT's forces, with a negative curvature along its mode. DFT relaxations from its two sides gave the structures before and after it. Those could stop at 0.05 eV/Å, so either may be a shelf and no true minimum.", "top_above_the_reactants_eV": {"rev-vdW-DF2": 1.63, "r²SCAN+rVV10": 1.48, "optB88-vdW": 1.73, "RPBE": 1.77, "range": "0.29 eV, 18% of their mean size (0.25 eV without RPBE)"}, "reaction_energy_eV": {"rev-vdW-DF2": 0.55, "r²SCAN+rVV10": 0.44, "optB88-vdW": 0.55, "RPBE": 0.62, "range": "0.18 eV, 33% of their mean size (0.11 eV without RPBE)", "signs": "agree"}, "rates": {"about": "By transition-state theory, at kT/h over the highest in free energy of the top and the two sides, with no tunnelling, diffusion or count of equivalent paths. Where two fragments meet, a constant is per site, and is to be multiplied by both coverages. The adsorbate's atoms vibrate harmonically on a rigid slab, with imaginary modes and those under 50 cm⁻¹ raised to that, which understates the entropy of what is loosely bound.", "°C": [200, 300, 400], "forward": {"rev-vdW-DF2_zero_point_change_to_the_top_eV": -0.14, "rev-vdW-DF2_prefactor_over_the_top_at_300_°C_per_s": "1.0e+13", "log10_rate_constant_per_s": {"rev-vdW-DF2": [-2.9, -0.1, 2.0], "r²SCAN+rVV10": [-1.3, 1.2, 3.1], "optB88-vdW": [-4.0, -0.9, 1.2], "RPBE": [-4.4, -1.3, 0.9], "range": [3.1, 2.5, 2.2], "range_without_RPBE": [2.7, 2.1, 1.9]}}, "backward": {"rev-vdW-DF2_zero_point_change_to_the_top_eV": -0.03, "rev-vdW-DF2_prefactor_over_the_top_at_300_°C_per_s": "7.7e+12", "log10_rate_constant_per_s": {"rev-vdW-DF2": [1.7, 3.7, 5.1], "r²SCAN+rVV10": [2.1, 4.0, 5.4], "optB88-vdW": [0.6, 2.8, 4.3], "RPBE": [0.9, 3.0, 4.5], "range": [1.5, 1.2, 1.1], "range_without_RPBE": [1.5, 1.2, 1.1]}}}, "in_rev-vdW-DF2": {"apart": {"CH3CH2CH*": "C to 2 Al", "CH3CH2C*": "C to 2 Al and 2 Cu", "H*": "H to 1 Al"}, "along_the_path": {"before": {"eV_against_the_top_on_the_structures_mesh": -0.79, "parting_C1–H2_Å": 1.12, "bonded": "C to 2 Al"}, "top": {"eV_against_the_top_on_the_structures_mesh": 0.0, "parting_C1–H2_Å": 1.81, "bonded": "C to 2 Al and 1 Cu; H to 1 Cu"}, "after": {"eV_against_the_top_on_the_structures_mesh": -0.71, "parting_C1–H2_Å": 3.09, "bonded": "C to 2 Al and 2 Cu; H to 1 Al and 1 Cu"}}, "at_the_top": {"bonds_to_the_slab_Å": {"C1–Al(s)": [1.98, 1.99], "C1–Cu(s)": [2.15], "H2–Cu(s)": [1.53]}, "own_bonds_Å": {"C1–C3": 1.53, "C3–H4": 1.1, "C3–H5": 1.1, "C3–C6": 1.53, "C6–H7": 1.1, "C6–H8": 1.1, "C6–H9": 1.1}, "bader_charge_e": -1.52, "bader_charges_e": {"C1": -1.45, "H2": -0.12, "C3": 0.08, "H4": -0.01, "H5": -0.01, "C6": 0.02, "H7": -0.0, "H8": -0.03, "H9": -0.01}, "work_function_eV": {"clean": 4.09, "with_it": 3.9}, "d_band_centre_of_the_bonded_atoms_when_clean_eV": -3.45, "largest_move_of_a_slab_atom_Å": 0.28, "wavenumbers_cm-1": "796i 63 78 141 236 241 315 325 447 584 759 890 1027 1043 1054 1239 1280 1352 1414 1434 1440 1772 2898 2909 2925 2977 3005", "structure_Å": "C1 0.00 0.00 1.14; H2 1.49 -0.92 1.58; C3 -0.27 0.19 2.63; H4 -1.27 0.64 2.74; H5 -0.33 -0.79 3.14; C6 0.75 1.07 3.35; H7 0.51 1.18 4.41; H8 0.79 2.07 2.89; H9 1.76 0.63 3.27; Al(s) -0.97 -1.26 -0.05; Cu(s) 1.61 -0.92 0.05; Al(s) 0.66 1.51 0.01"}}, "run_times": ["a search for a fragment's poses with the learned potential PET-MAD (124 atoms): 948 s on 16 vCPUs (Intel Xeon).", "a search for a step's saddles with the learned potential PET-MAD (124 atoms): 699 s on 16 vCPUs (AMD EPYC).", "rev-vdW-DF2 search for a saddle and its ends in our DFT code, with the learned potential PET-MAD choosing the steps, 2 runs (124 atoms): 547 to 1,071 s each on 16 vCPUs (AMD EPYC, Intel Xeon).", "rev-vdW-DF2 relaxation of a slab in our DFT code (115 atoms): 109 s on 16 vCPUs (Intel Xeon).", "rev-vdW-DF2 single point on a slab in our DFT code, with a search for lower electronic states, 3 runs (115 to 124 atoms): 36 to 521 s each on 16 vCPUs (AMD EPYC).", "r²SCAN+rVV10 single point on a slab in our DFT code, with a search for lower electronic states, 2 runs (115 to 124 atoms): 228 to 403 s each on 16 vCPUs (AMD EPYC, Intel Xeon).", "optB88-vdW single point on a slab in our DFT code, with a search for lower electronic states, 2 runs (115 to 124 atoms): 135 to 139 s each on 16 vCPUs (AMD EPYC, Intel Xeon).", "RPBE single point on a slab in our DFT code, with a search for lower electronic states, 2 runs (115 to 124 atoms): 85 to 87 s each on 16 vCPUs (AMD EPYC, Intel Xeon).", "searches for saddles and their ends with a learned potential, and not DFT (124 atoms): 18 s on one shared H100.", "rev-vdW-DF2 force constants of an adsorbate by finite differences in our DFT code, 2 runs (124 atoms): 623 to 2,138 s each on 16 vCPUs (AMD EPYC, Intel Xeon)."]}